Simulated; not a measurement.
{"formula": "YScNiPt", "space_group": "F-43m", "property": "relaxed structure and formation energy", "method": {"name": "r²SCAN", "program": "our DFT code", "known_error": "On alloys and other crystals with few anions or none in our tests, it missed measured formation enthalpies by 0.05 eV per atom and volumes by 1.5% on average. Its competing phases and elements may have used any of our builds. Put on one zero, their energies agreed within 0.13 meV per atom in nine of ten, but about one magnetic run in fifty ended in another state."}, "notes": ["A learned potential took the relaxation's first steps, and DFT finished it. No distortion of lower symmetry was looked for, except any that an order of spins or orbitals brings, so the crystal may be unstable against one.", "The values with spin–orbit coupling rest on a further run, with no atom moved. All the others leave it out. In our tests on six compounds, our DFT code and VASP differed by 0.01 eV per atom on average in the coupling's effect on the formation energy.", "The hull is built from a list of measured and predicted phases of these elements, in the same method. Most of those were relaxed by a learned potential and then loosely by DFT, which in a few left the potential's cell as it was.", "In our tests the cohesive energies of 22 transition metals missed by 0.4 eV per atom on average, and a compound carries its elements' errors in proportion.", "The states at the Fermi level are averaged over about 0.1 eV.", "Our list of phases has no other structure of this formula, so none was compared."], "structure": {"cell": {"a": 6.668}, "sites": [["Y", "4a", 0, 0, 0], ["Sc", "4b", 0.5, 0.5, 0.5], ["Ni", "4c", 0.25, 0.25, 0.25], ["Pt", "4d", 0.75, 0.75, 0.75]], "relaxed_in": "r²SCAN", "before_relaxation": {"source": "a calculated one from the Alexandria database", "space_group": "F-43m", "cell": {"a": 6.718}, "sites": [["Y", "4a", 0, 0, 0], ["Sc", "4b", 0.5, 0.5, 0.5], ["Ni", "4c", 0.25, 0.25, 0.25], ["Pt", "4d", 0.75, 0.75, 0.75]]}}, "values": {"formation_energy_eV_per_atom": -0.814, "energy_above_hull_meV_per_atom": 103, "cohesive_energy_eV_per_atom": 5.43, "band_gap_eV": 0.0, "states_at_fermi_level_per_eV_per_atom": 0.61, "unenhanced_sommerfeld_coefficient_mJ_per_K2_per_mol_of_atoms": 1.45, "density_g_per_cm3": 8.69, "volume_Å3_per_atom": 18.53, "magnetic_order": "none", "formation_energy_with_spin_orbit_eV_per_atom": -0.803, "band_gap_with_spin_orbit_eV": 0.0, "states_at_fermi_level_with_spin_orbit_per_eV_per_atom": 0.6, "dimensions_of_bonding": 3, "is_polar": false, "nearest_neighbours_Å": {"Sc–Ni": 2.89, "Y–Ni": 2.89, "Y–Pt": 2.89}, "neighbours": {"Y": "4 Ni at 2.89 Å, 4 Pt at 2.89 Å and 6 Sc at 3.33 Å", "Sc": "4 Ni at 2.89 Å, 4 Pt at 2.89 Å and 6 Y at 3.33 Å", "Ni": "4 Y at 2.89 Å, 4 Sc at 2.89 Å and 6 Pt at 3.33 Å", "Pt": "4 Y at 2.89 Å, 4 Sc at 2.89 Å and 6 Ni at 3.33 Å"}, "lowest_mixture_of_other_formulas": [{"formula": "ScNi2", "space_group": "Fd-3m", "share_of_atoms": 0.375, "formation_energy_eV_per_atom": -0.488, "structure_is_from": "the Materials Project"}, {"formula": "YScPt", "space_group": "Pnma", "share_of_atoms": 0.375, "formation_energy_eV_per_atom": -1.057, "structure_is_from": "our own calculations"}, {"formula": "YPt", "space_group": "Pnma", "share_of_atoms": 0.25, "formation_energy_eV_per_atom": -1.351, "structure_is_from": "the Materials Project"}], "energy_above_that_mixture_meV_per_atom": 103}, "notes_on_the_results": {"notes": ["The formation energy is relative to hcp Y (ferromagnetic in r²SCAN, unlike the real metal; the moments lower that metal by about 40 meV per Y atom), hcp Sc (ferromagnetic in r²SCAN, unlike the real metal; the moments lower that metal by about 40 meV per Sc atom), ferromagnetic fcc Ni and fcc Pt.", "No lower state came from starting with parallel or opposed spins."]}, "run_times": {"relaxation_and_ground_state": ["The learned potential PET-OMat, first guess at the structure, which DFT may not use (4 atoms): 8 s on 4 vCPUs (Intel Xeon).", "Our DFT code, r²SCAN single point, 8 runs: from 4 s (4 atoms, 432 k-points, light settings) to 26 s (8 atoms, 256 k-points, spin-polarised, light settings) on 4 vCPUs, summing to 77 s.", "Our DFT code, r²SCAN relaxation, 2 runs (4 atoms, 4 steps): 5 s (8×8×8 k-mesh) and 11 s (14×14×14 k-mesh) on 4 vCPUs (AMD EPYC).", "Our DFT code, r²SCAN single point with band energies (4 atoms, 9×9×9 k-mesh, bands at 108 k-points): 10 s on 4 vCPUs (AMD EPYC).", "Our DFT code, r²SCAN single point with density of states (4 atoms, 12×12×12 k-mesh): 15 s on 4 vCPUs (AMD EPYC).", "Our DFT code, r²SCAN+SOC single point with density of states (4 atoms, 12×12×12 k-mesh): 11 s on 16 vCPUs (AMD EPYC).", "Together these used 11 vCPU-minutes."]}}